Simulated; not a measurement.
{"material": "amorphous Zr₂Al₂O₇", "defect": "Nb in place of Al", "method": "These results are calculated by density functional theory, in the hybrid HSE06 unless a key names another functional. The film is modelled by 6 periodic cells, with no surface, which were chosen from 8 for a low energy and a wide gap. First the learned potential PET-MAD-S 1.6 quenched them from the melt at about 60 K/ps, with springs to keep hot anions from pairing. r²SCAN then aged each by keeping whichever of over 100 local disturbances lowered it, and r²SCAN+rVV10 relaxed it to zero stress. Plain r²SCAN then relaxed its atoms once more. Each site is a random Al atom of a cell. The film only relaxes about the defect, and isn't melted or annealed with it, so an impurity that was there during growth may be bonded otherwise. Our plane-wave PAW DFT code relaxed each charge at fixed volume and spin, first in r²SCAN (500 eV) from distorted starts and from the neighbouring charges' structures, and then in HSE06 (450 eV) from the best of those, at Γ. Spin–orbit coupling and zero-point motion are left out. Charged cells have Kumagai and Oba's correction, and vertical levels that of Gake et al., both in our own code, with the film's dielectric constants from perturbation theory in r²SCAN, at Γ in one to three of its cells.", "known_error": "In our tests, mostly on vacancies, H and main-group guests in oxides and nitrides, a site's thermodynamic level in HSE06 moved by 0.05 eV in VASP at the same structures (root mean square), by 0.2 in a cell four times as large, and by 0.2 with 60% more starts, which moved a mean of six sites by 0.1. Most hardly moved, and a few by 1 eV or more. Those starts moved HSE06's vertical levels by 0.4 eV, and formation energies in both HSE06 and r²SCAN by 0.2, apart from two sites in Si₃N₄. Where we compared them, HSE06's gaps of such cells lay from about 1.5 eV under measured ones (SiO₂ and AlN) to about 1 over (Nb₂O₅), so whether a level near an edge is in a real film's gap isn't settled.", "check_against_measurements": "In HSE06, eleven vertical levels in amorphous oxides were 0.9 eV from measured absorption, photoemission and detrapping energies (root mean square), which misses our bar of 0.6, though an absorption also has the attraction that these leave out. The error in a change was 1.2 eV, against 2.1 for predicting none. HSE06's thermodynamic levels in two silicate glasses failed against redox potentials in melts: under 80% of pairs were in order, and changes were worse than predicting none. A melt compensates each charge and these cells don't, and the errors follow the defect's charge, by about 1 eV for each unit.", "definitions": "A level is the Fermi level at which two relaxed charges are equal in energy, whatever barrier lies between them. A vertical level keeps the atoms of its first charge, and has no attraction between electron and hole. Each method's edges are its own highest filled and lowest empty levels of the same cell with nothing added. They can be tail states, and they and the film's own traps can lie on the miscoordinated atoms that a fast quench leaves. U is the level at which a charge gains an electron less that at which it loses one. It is given only at sites where every carrier is on or beside the defect, and the spin on the Nb changes in both steps with no bond between anions made or broken, so its mean needn't be the difference of the mean levels. A carrier counts as spread if under about half of it lies in a sphere of 15 atoms' volume. So small a cell can't hold a shallow, hydrogen-like state. A state with no unpaired electron is spin-restricted. Each method has its own state of each charge, which is the lowest that it found, except that one with a spread carrier has to be 0.7 eV lower to count, and one with a carrier trapped elsewhere 0.5 eV. Charges that weren't tried can be lower, as the film itself can trap further carriers. A bond is any contact within 0.45 Å of the covalent radii's sum that no third atom bridges at over 80°. Formation energies have the Fermi level at the method's own valence edge, and exchange atoms with bcc Nb and fcc Al. They leave out what the glass itself gained, where undoing the defect shows a gain. If the Nb held all the change, its formal valence would be the charge plus 3. An atom's spin or share is that in its Voronoi cell.", "charges_tried": ["+2", "+1", "0", "−1"], "site": "2 of 6", "place_angstrom": [0.51, 7.87, 9.12], "bonds_of_the_Al_that_was_there_in_r2scan": "O at 1.74, O at 1.81, O at 1.83, O at 1.90, O at 1.91 Å", "the_host_cells_atoms_by_number_of_bonds_in_r2scan": {"Al": {"4": 7, "5": 10, "6": 3}, "O": {"2": 1, "3": 44, "4": 24, "5": 1}, "Zr": {"5": 1, "6": 4, "7": 10, "8": 5}}, "structure_before_relaxing_made_from_the_r2scan_host": {"lattice_angstrom": [[10.906, -0.056, -0.169], [-0.057, 10.584, 0.031], [-0.17, 0.031, 10.558]], "positions_angstrom": {"Al1": [3.55, 3.93, 9.39], "Al2": [6.1, 5.06, 1.66], "Al3": [6.37, 8.73, 8.16], "Al4": [2.34, 6.41, 5.36], "Al5": [7.37, 2.56, -0.12], "Al6": [3.26, 8.27, 7.89], "Al7": [9.19, 10.02, 7.3], "Al8": [7.34, 7.09, 10.39], "Al9": [6.21, 3.18, 7.43], "Al10": [3.85, 9.82, 2.45], "Al11": [1.69, 1.82, 9.35], "Al12": [5.55, 7.2, 3.31], "Al13": [10.15, 10.46, 10.35], "Al14": [8.52, 5.2, 7.94], "Al15": [10.39, 1.71, 5.35], "Al16": [9.75, 10.48, 2.83], "Al17": [2.32, 9.44, 0.17], "Al18": [3.51, 9.02, 5.2], "Al19": [1.7, 11.08, 6.83], "O20": [8.63, 7.05, 11.61], "O21": [9.28, 9.27, 5.56], "O22": [7.06, 4.76, 7.01], "O23": [3.32, 0.02, 4.25], "O24": [10.43, 8.75, 7.73], "O25": [4.67, 5.93, 2.3], "O26": [8.99, 6.41, 6.73], "O27": [6.18, 1.02, -0.25], "O28": [7.41, 1.8, 1.68], "O29": [6.36, 7.21, 7.3], "O30": [5.49, 0.22, 2.3], "O31": [6.04, 6.27, 0.26], "O32": [1.94, 3.55, 8.69], "O33": [9.99, 4.17, 8.03], "O34": [9.24, 3.93, 2.27], "O35": [2.39, 9.46, 6.8], "O36": [4.09, 9.04, 0.71], "O37": [6.7, 1.2, 4.71], "O38": [6.93, 7.88, 4.49], "O39": [4.21, 8.38, 3.57], "O40": [0.64, 4.02, 0.69], "O41": [9.15, 10.62, 1.08], "O42": [0.5, 9.16, -0.08], "O43": [4.7, 9.33, 8.39], "O44": [0.96, 0.86, 5.25], "O45": [6.14, 3.69, 0.49], "O46": [4.06, 6.75, 8.67], "O47": [0.84, 3.34, 3.15], "O48": [7.54, 2.78, 8.6], "O49": [1.65, 8.02, 4.74], "O50": [10.92, 3.38, 5.59], "O51": [9.26, 1.2, 6.61], "O52": [9.32, 6.59, 4.29], "O53": [0.67, 1.4, 7.9], "O54": [0.88, 6.72, 7.64], "O55": [3.35, 5.02, 0.09], "O56": [2.49, 0.24, 9.57], "O57": [-0.05, 6.53, 10.08], "O58": [3.41, 3.38, 2.35], "O59": [6.54, 8.3, 1.95], "O60": [11.32, 0.77, 2.28], "O61": [11.07, 1.51, 10.19], "O62": [7.11, 5.95, 2.95], "O63": [2.27, 8.2, 9.41], "O64": [4.89, 4.11, 8.3], "O65": [5.38, 5.88, 4.95], "O66": [2.07, 9.42, 2.02], "O67": [2.35, 6.92, 1.37], "O68": [2.64, 5.55, 3.83], "O69": [3.66, 2.33, 10.12], "O70": [8.97, 2.99, 10.47], "O71": [9.2, 0.17, 8.93], "O72": [9.46, 1.5, 3.8], "O73": [3.62, 7.45, 6.23], "O74": [7.02, 8.71, 9.83], "O75": [3.27, 2.56, 4.76], "O76": [5.43, 3.31, 5.74], "O77": [3.28, 1.29, 7.22], "O78": [8.42, 4.11, 4.71], "O79": [0.2, 5.95, 2.46], "O80": [8.19, 5.76, 9.53], "O81": [10.3, 8.76, 2.85], "O82": [5.84, 3.52, 2.98], "O83": [8.05, 9.89, 3.18], "O84": [5.15, 9.82, 5.7], "O85": [5.7, 1.45, 7.48], "O86": [7.44, 9.72, 7.21], "O87": [2.92, 5.02, 6.4], "O88": [0.59, 5.84, 5.43], "O89": [3.26, 0.96, 1.84], "Zr90": [4.24, 4.26, 4.19], "Zr91": [4.08, 6.97, 0.2], "Zr92": [8.42, 7.77, 2.87], "Zr93": [4.92, 5.83, 7.11], "Zr94": [7.63, 2.58, 3.56], "Zr95": [2.12, 1.52, 3.42], "Zr96": [1.18, 7.86, 2.78], "Zr97": [10.49, 2.47, 1.46], "Zr98": [7.51, 5.91, 5.24], "Zr99": [4.69, 1.32, 5.65], "Zr100": [6.97, 10.15, 1.22], "Zr101": [7.13, 9.82, 5.18], "Zr102": [10.48, 7.59, 5.98], "Zr103": [9.57, 2.16, 8.51], "Zr104": [4.47, 0.68, 8.89], "Zr105": [0.96, 4.65, 7.22], "Zr106": [4.93, 2.12, 1.46], "Zr107": [10.36, 4.63, 3.93], "Zr108": [2.13, 4.92, 1.82], "Zr109": [9.77, 5.38, 10.95], "Nb110": [0.51, 7.87, 9.12]}}, "gap_in_hse06_ev": 5.45, "gap_in_r2scan_ev": 4.21, "levels": [{"charges": "+2/+1", "above_valence_edge_in_hse06_ev": 3.8, "below_conduction_edge_in_hse06_ev": 1.65, "above_valence_edge_in_r2scan_ev": 2.99}, {"charges": "+1/0", "above_valence_edge_in_hse06_ev": 4.63, "below_conduction_edge_in_hse06_ev": 0.81, "above_valence_edge_in_r2scan_ev": 3.67, "notes_on_hse06": ["Here a carrier lies mainly on the film's atoms beyond the defect's first neighbours at charge 0, in a trap that the film has anyway or that the defect made."]}, {"charges": "0/−1", "above_valence_edge_in_hse06_ev": 4.01, "below_conduction_edge_in_hse06_ev": 1.43, "above_valence_edge_in_r2scan_ev": 3.3, "notes_on_hse06": ["Here a carrier lies mainly on the film's atoms beyond the defect's first neighbours at charge 0, in a trap that the film has anyway or that the defect made."]}, {"charges": "+1/−1", "above_valence_edge_in_hse06_ev": 4.32, "below_conduction_edge_in_hse06_ev": 1.12, "above_valence_edge_in_r2scan_ev": 3.49}], "vertical_levels": [{"from_charge": "+2", "to_charge": "+1", "above_valence_edge_in_hse06_ev": 4.91, "below_conduction_edge_in_hse06_ev": 0.53}, {"from_charge": "+1", "to_charge": "+2", "above_valence_edge_in_hse06_ev": 2.35, "below_conduction_edge_in_hse06_ev": 3.1}, {"from_charge": "−1", "to_charge": "0", "above_valence_edge_in_hse06_ev": 3.27, "below_conduction_edge_in_hse06_ev": 2.18}], "states_in_hse06": [{"charge": "+2", "unpaired_electrons": 0, "lowest_of_the_charges_tried_at_fermi_levels": "below 3.80 eV", "formation_energy_in_r2scan_ev": -3.29, "correction_included_in_hse06_ev": 0.81, "bonds_of_the_added_Nb": "O at 1.78, O at 1.89, O at 1.92, O at 1.96, O at 2.05, O at 2.44 Å", "other_minima": [{"uncorrected_energy_over_this_in_hse06_ev": 0.17, "unpaired_electrons": 0}], "unpaired_electrons_tried_in_either_method": [0], "starts": {"HSE06": 2, "r²SCAN": 9}, "largest_force_ev_per_angstrom": 0.01, "relaxed_positions_of_atoms_that_moved_over_0.15_angstrom": {"Al17": [2.38, 9.53, 0.29], "Al18": [3.93, 8.97, 5.06], "Al19": [1.57, 10.87, 6.92], "O23": [3.33, -0.09, 4.38], "O24": [10.04, 8.57, 7.87], "O35": [1.7, 9.18, 7.41], "O42": [0.55, 9.3, -0.07], "O44": [0.91, 0.68, 5.29], "O49": [1.34, 7.91, 4.79], "O58": [3.5, 3.51, 2.31], "O63": [2.36, 8.16, 9.63], "O69": [3.81, 2.35, 10.18], "O73": [3.52, 7.64, 6.19], "O77": [3.24, 0.93, 7.15], "O85": [5.59, 1.53, 7.54], "Zr95": [2.06, 1.35, 3.53], "Zr105": [0.99, 4.46, 7.15], "Zr109": [9.64, 5.24, 11.05]}}, {"charge": "+1", "unpaired_electrons": 1, "carriers": "on or beside the defect", "lowest_of_the_charges_tried_at_fermi_levels": "above 3.80 eV and below 4.32 eV", "formation_energy_in_r2scan_ev": -0.3, "correction_included_in_hse06_ev": 0.29, "bonds_of_the_added_Nb": "O at 1.80, O at 1.99, O at 2.00, O at 2.03, O at 2.06 Å", "atoms_with_most_spin": [{"atom": "Nb110", "spin": 0.75}], "unpaired_electrons_tried_in_either_method": [1], "starts": {"HSE06": 2, "r²SCAN": 14}, "largest_force_ev_per_angstrom": 0.019, "relaxed_positions_of_atoms_that_moved_over_0.15_angstrom": {"Al4": [2.2, 6.4, 5.54], "Al6": [3.08, 8.18, 7.82], "Al15": [10.35, 1.54, 5.22], "Al17": [2.4, 9.6, 0.3], "Al18": [3.69, 9.08, 5.26], "O25": [4.63, 5.87, 2.45], "O29": [6.31, 7.18, 7.48], "O32": [2.02, 3.62, 8.8], "O33": [10.04, 4.12, 7.86], "O35": [2.5, 9.54, 6.71], "O42": [0.56, 9.29, 0.0], "O46": [3.9, 6.7, 8.66], "O49": [1.32, 7.84, 4.79], "O50": [10.96, 3.18, 5.37], "O53": [0.8, 1.72, 7.75], "O54": [1.36, 7.26, 7.42], "O57": [-0.1, 6.3, 9.96], "O63": [2.37, 8.31, 9.55], "O68": [2.49, 5.54, 3.91], "O81": [10.28, 8.73, 2.7], "O88": [0.48, 5.65, 5.76], "Zr105": [1.09, 4.07, 7.04], "Zr109": [9.63, 5.22, 11.05]}}, {"charge": "0", "unpaired_electrons": 2, "carriers": "some trapped elsewhere in the film", "formation_energy_in_r2scan_ev": 3.37, "bonds_of_the_added_Nb": "O at 1.82, O at 2.00, O at 2.04, O at 2.08, O at 2.32 Å", "atoms_with_most_spin": [{"atom": "Nb110", "spin": 1.15}, {"atom": "Zr102", "spin": 0.26, "from_the_added_atom_angstrom": 3.0, "bonds": "O at 2.06, O at 2.10, O at 2.17, O at 2.20, O at 2.26, O at 2.33, O at 2.46 Å"}, {"atom": "O24", "spin": 0.1, "from_the_added_atom_angstrom": 2.3, "bonds": "Al at 1.85, Al at 1.89, Nb at 2.32, Zr at 2.46 Å"}], "other_minima": [{"uncorrected_energy_over_this_in_hse06_ev": 0.19, "unpaired_electrons": 2}, {"uncorrected_energy_over_this_in_hse06_ev": 0.52, "unpaired_electrons": 0, "carriers": "on or beside the defect"}], "unpaired_electrons_tried_in_either_method": [0, 2], "starts": {"HSE06": 3, "r²SCAN": 17}, "largest_force_ev_per_angstrom": 0.021, "relaxed_positions_of_atoms_that_moved_over_0.15_angstrom": {"Al4": [2.21, 6.35, 5.52], "Al6": [3.08, 8.15, 7.79], "Al15": [10.36, 1.55, 5.22], "Al17": [2.35, 9.59, 0.28], "Al18": [3.73, 9.02, 5.23], "Al19": [1.52, 10.82, 6.86], "O24": [11.07, 9.61, 7.33], "O25": [4.65, 5.87, 2.46], "O29": [6.31, 7.2, 7.55], "O32": [2.06, 3.59, 8.8], "O33": [10.02, 4.15, 7.85], "O35": [2.64, 9.46, 6.63], "O42": [0.52, 9.29, 0.01], "O44": [0.94, 0.7, 5.19], "O46": [3.87, 6.71, 8.64], "O49": [1.36, 7.82, 4.76], "O50": [10.98, 3.18, 5.32], "O53": [0.66, 1.86, 7.72], "O54": [1.34, 7.26, 7.39], "O56": [2.4, 0.38, 9.61], "O57": [-0.12, 6.43, 9.91], "O63": [2.34, 8.38, 9.48], "O69": [3.84, 2.36, 10.17], "O77": [3.14, 1.22, 7.25], "O88": [0.49, 5.64, 5.74], "Zr105": [1.08, 4.04, 7.03], "Zr109": [9.66, 5.27, 11.0], "Nb110": [0.4, 7.93, 9.03]}}, {"charge": "−1", "unpaired_electrons": 1, "carriers": "on or beside the defect", "lowest_of_the_charges_tried_at_fermi_levels": "above 4.32 eV", "formation_energy_in_r2scan_ev": 6.67, "correction_included_in_hse06_ev": -0.16, "bonds_of_the_added_Nb": "O at 1.95, O at 1.99, O at 1.99, O at 2.14, O at 2.15 Å", "atoms_with_most_spin": [{"atom": "Nb110", "spin": 0.76}], "other_minima": [{"uncorrected_energy_over_this_in_hse06_ev": 0.44, "unpaired_electrons": 1}, {"uncorrected_energy_over_this_in_hse06_ev": 0.67, "unpaired_electrons": 3, "carriers": "some trapped elsewhere in the film"}], "unpaired_electrons_tried_in_either_method": [1, 3], "starts": {"HSE06": 3, "r²SCAN": 19}, "largest_force_ev_per_angstrom": 0.045, "relaxed_positions_of_atoms_that_moved_over_0.15_angstrom": {"Al4": [2.24, 6.43, 5.52], "Al6": [3.12, 8.16, 7.82], "Al11": [1.52, 1.68, 9.12], "Al18": [3.68, 9.03, 5.23], "Al19": [1.76, 11.02, 6.67], "O32": [1.95, 3.38, 8.69], "O33": [9.83, 3.91, 7.81], "O34": [9.26, 3.66, 2.41], "O40": [0.72, 4.19, 0.63], "O41": [9.03, 10.44, 1.06], "O49": [1.39, 7.9, 4.74], "O53": [0.62, 1.19, 7.7], "O54": [1.38, 7.08, 7.31], "O57": [0.21, 5.75, 9.07], "O58": [3.52, 3.49, 2.32], "O60": [11.19, 0.89, 2.16], "O61": [11.01, 1.52, 10.04], "O63": [2.36, 8.25, 9.53], "O69": [3.92, 2.34, 10.18], "O70": [8.89, 2.66, 10.51], "O72": [9.39, 1.34, 3.94], "O76": [5.31, 3.35, 5.82], "O80": [8.37, 5.83, 9.48], "O88": [0.49, 5.72, 5.58], "Zr97": [10.6, 2.65, 1.29], "Zr103": [9.34, 2.09, 8.51], "Zr109": [10.1, 5.78, 10.72], "Nb110": [0.49, 7.68, 9.17]}}]}